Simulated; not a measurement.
{"formula": "Sr3Al2SnO9", "space_group": "P-3m1", "property": "band gap", "method": {"name": "HSE06, without phonons or spin–orbit coupling", "program": "dft", "known_error": "In our tests HSE06 and r²SCAN disagreed on which magnets are half-metals, as on Co₂MnSi and Co₂FeSi, and we have no test of one spin's gap against measurement."}, "notes": ["HSE06 exaggerates a metal's splitting of the spins, and can make a half-metal of one that really has no such gap, or no moments.", "The calculation keeps the crystal's symmetry, so it could miss a gap that needs orbitals or charges to order, or atoms to pair.", "The remaining notes are on the crystal's structure and ground state.", "r²SCAN can give a metal moments that are too large, or that the real one lacks, and can choose the wrong order."], "caution": "The crystal's structure or ground state is in some doubt; see the notes after the results.", "structure": {"cell": {"a": 5.5, "c": 6.739}, "sites": [["Sr", "1a", 0, 0, 0], ["Sr", "2d", "1/3", "2/3", 0.3286], ["Al", "2d", "1/3", "2/3", 0.8381], ["Sn", "1b", 0, 0, 0.5], ["O", "3e", 0.5, 0, 0], ["O", "6i", 0.1723, 0.8277, 0.6769]], "relaxed_in": "r²SCAN", "starting_structure": "a calculated one from the Alexandria database"}, "values": {"band_gap_eV": 0.0, "gap_of_one_spin_eV": 6.02, "sizes_of_the_largest_moments_within_atomic_spheres_μB": {"O": 0.39}}, "ground_state": {"method": "r²SCAN", "program": "dft", "energy_above_hull_meV_per_atom": 90, "band_gap_eV": 0.0, "band_gap_with_spin_orbit_eV": 0.0, "magnetic_order": "ferromagnetic"}, "notes_on_the_results": {"notes": ["It is a half-metal in HSE06: the majority spin has a gap of 6.02 eV, with the Fermi level about 0.4 eV above the gap's lower edge.", "In r²SCAN it isn't a half-metal.", "The remaining notes are on the crystal's structure and ground state.", "The ground state's Fermi level lies about 0.6 eV below a gap of about 4.3 eV, with 2 holes between them for every 15 atoms. The crystal's carriers and moments are those of holes in its anions' p bands. A functional without exact exchange spreads such holes too far, and so can a hybrid on the same symmetric structure. A real crystal would probably trap them, on single anions or in bonds between two, and not be a magnetic metal."]}, "run_times": {"this_property": ["HSE06 single point with band energies (15 atoms, 100 k-points, bands at 6 k-points, spin-polarised): 73 s on 16 vCPUs (AMD EPYC)."]}}